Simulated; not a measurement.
{"formula": "LiAg5Cl6", "space_group": "C2/m", "property": "relaxed structure and formation energy", "method": {"name": "r²SCAN", "program": "dft", "known_error": "On oxides and halides in our tests, it missed measured formation enthalpies by 0.07 eV per atom and volumes by 1% on average. Its competing phases and elements may have used any of our builds. Put on one zero, their energies agreed within 0.13 meV per atom in nine of ten, but about one magnetic run in fifty ended in another state."}, "notes": ["A learned potential took the relaxation's first steps, and DFT finished it. No distortion of lower symmetry was looked for, except any that an order of spins or orbitals brings, so the crystal may be unstable against one.", "The hull is built from a list of measured and predicted phases of these elements, in the same method. Most of those were relaxed by a learned potential and then loosely by DFT, which in a few left the potential's cell as it was.", "In our tests the cohesive energies of 22 transition metals missed by 0.4 eV per atom on average, and a compound carries its elements' errors in proportion.", "A label such as Ag1 counts that element's sites, in the structure's order.", "The formation energy is relative to bcc Li, fcc Ag and Cl₂ molecules.", "Our list of phases has no other structure of this formula, so none was compared.", "r²SCAN puts Cu's and Ag's filled d levels too high, so such a compound's gap is typically 1 to 2 eV too narrow, and can close."], "values": {"formation_energy_eV_per_atom": -0.87, "energy_above_hull_meV_per_atom": 11, "cohesive_energy_eV_per_atom": 2.85, "band_gap_eV": 1.78, "gap_is_direct": false, "least_direct_gap_eV": 1.83, "density_g_per_cm3": 5.07, "volume_Å3_per_atom": 20.72, "magnetic_order": "none", "dimensions_of_bonding": 3, "is_polar": false, "nearest_neighbours_Å": {"Li–Cl": 2.62, "Ag–Cl": 2.73}, "neighbours": {"Li": "6 Cl (2 at 2.62 and 4 at 2.66 Å) [LiCl₆ octahedron]", "Ag1": "6 Cl (4 at 2.73 and 2 at 2.89 Å) [AgCl₆ octahedron, angles 87 to 93°]", "Ag2": "6 Cl (2 at 2.74, 2 at 2.76 and 2 at 2.78 Å) [AgCl₆ octahedron, angles 85 to 93°]", "Ag3": "6 Cl (2 at 2.73, 2 at 2.77 and 2 at 2.82 Å) [AgCl₆ octahedron, angles 85 to 92°]", "Cl1": "1 Li at 2.62 Å and 5 Ag (2 at 2.74, 2 at 2.77 and 1 at 2.89 Å)", "Cl2": "1 Li at 2.66 Å and 5 Ag at 2.73 to 2.82 Å"}, "shortest_distances_of_other_pairs_Å": {"Ag–Ag": 3.87, "Li–Ag": 3.87}, "lowest_mixture_of_other_formulas": [{"formula": "AgCl", "space_group": "Fm-3m", "share_of_atoms": 0.833, "formation_energy_eV_per_atom": -0.642, "structure_is_from": "the Materials Project"}, {"formula": "LiCl", "space_group": "Fm-3m", "share_of_atoms": 0.167, "formation_energy_eV_per_atom": -2.071, "structure_is_from": "the Materials Project"}], "energy_above_that_mixture_meV_per_atom": 11}, "structure": {"cell": {"a": 6.746, "b": 11.673, "c": 6.709, "beta": 109.71}, "sites": [["Li", "2a", 0, 0, 0], ["Ag", "2d", 0, 0.5, 0.5], ["Ag", "4g", 0, 0.3333, 0], ["Ag", "4h", 0, 0.1688, 0.5], ["Cl", "4i", 0.2386, 0, 0.7632], ["Cl", "8j", 0.2412, 0.1603, 0.2458]], "relaxed_in": "r²SCAN", "before_relaxation": {"source": "a calculated one from the Alexandria database", "space_group": "C2/m", "cell": {"a": 6.822, "b": 11.768, "c": 6.805, "beta": 110.2}, "sites": [["Li", "2a", 0, 0, 0], ["Ag", "2d", 0, 0.5, 0.5], ["Ag", "4g", 0, 0.332, 0], ["Ag", "4h", 0, 0.1663, 0.5], ["Cl", "4i", 0.2388, 0, 0.7693], ["Cl", "8j", 0.2413, 0.1603, 0.2481]]}}, "notes_on_the_results": {"notes": ["Through its 6 Cl, Li shares edges with 12 Ag, and corners with 6 Ag. Through their 6 Cl, Ag1 and Ag3 each share edges with 2 Li and 10 Ag, and corners with 2 Li and 4 Ag (Ag–Cl–Ag 174 to 176°). Through its 6 Cl, Ag2 shares edges with 3 Li and 9 Ag, and corners with 6 Ag (Ag–Cl–Ag 174 to 176°).", "The relaxed crystal is itself among the listed phases, one from Alexandria.", "No moments survive from a start with parallel spins.", "The band gap is indirect, from a point near k = (0.44, 0, −0.6) to Γ. The least direct gap lies at Γ. Here k is in the reciprocal axes of the conventional cell."]}, "run_times": {"relaxation_and_ground_state": ["The learned potential PET-MAD, first guess at the structure, which DFT may not use (12 atoms): 11 s on 4 vCPUs (AMD EPYC).", "r²SCAN single point, 2 runs (12 atoms): 16 s (180 k-points) and 30 s (36 k-points, spin-polarised) on 4 vCPUs.", "r²SCAN relaxation (12 atoms, 36 k-points, 4 steps): 17 s on 4 vCPUs (Intel Xeon).", "r²SCAN single point with band energies (12 atoms, 36 k-points, bands at 68 k-points): 5 s on 16 vCPUs (AMD EPYC).", "r²SCAN single point with band energies, 2 runs (12 atoms, 36 k-points): 16 s (bands at 20 k-points) and 22 s (bands at 39 k-points) on 4 vCPUs (Intel Xeon).", "Together these used 8.8 vCPU-minutes."]}}